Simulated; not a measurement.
{"formula": "Fe2Ni5Rh4", "space_group": "C2/m", "property": "band gap", "method": {"name": "HSE06, without phonons or spin–orbit coupling", "program": "dft", "known_error": "In our tests HSE06 closed several narrow gaps, of up to 0.3 eV, and an optical one of 0.75 eV. A zero can also be false where the real crystal has a lower symmetry."}, "notes": ["The remaining notes are on the crystal's structure and ground state.", "r²SCAN puts the magnetic metals Cr, Fe and Co too low in energy beside many of their compounds, so one that has been made can seem unstable, most of all where that element is among its competing phases.", "r²SCAN can give a metal moments that are too large, or that the real one lacks, and can choose the wrong order."], "caution": "The crystal's structure or ground state is in some doubt; see the notes after the results.", "structure": {"cell": {"a": 13.235, "b": 3.64, "c": 5.767, "beta": 104.73}, "sites": [["Fe", "4i", 0.0967, 0, 0.4515], ["Ni", "2a", 0, 0, 0], ["Ni", "4i", 0.2708, 0, 0.3667], ["Ni", "4i", 0.3609, 0, 0.8082], ["Rh", "4i", 0.1821, 0, 0.9091], ["Rh", "4i", 0.4582, 0, 0.2676]], "relaxed_in": "r²SCAN", "starting_structure": "a calculated one from the Alexandria database"}, "values": {"band_gap_eV": 0.0}, "ground_state": {"method": "r²SCAN", "program": "dft", "energy_above_hull_meV_per_atom": 57, "band_gap_eV": 0.0, "magnetic_order": "ferromagnetic"}, "notes_on_the_results": {"notes": ["Neither spin has a gap at the Fermi level in HSE06.", "The remaining notes are on the crystal's structure and ground state.", "The ground state leaves out spin–orbit coupling, which is strong on Rh, and can change or remove the moments, and with them the order and any gap."]}, "run_times": {"this_property": ["HSE06 single point with band energies (11 atoms, 135 k-points, bands at 14 k-points, spin-polarised): 2.3 min on 16 vCPUs (Intel Xeon).", "HSE06 single point (11 atoms, 135 k-points, spin-polarised): 2.3 min on 16 vCPUs (Intel Xeon).", "Together these used 73 vCPU-minutes."]}}